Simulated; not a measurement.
{"formula": "UAs2O6", "space_group": "C2/m", "property": "refractive index and optical absorption", "method": {"name": "r²SCAN+rVV10 by independent particles, moved to HSE06's gap, without excitons, local fields, phonons or spin–orbit coupling", "program": "dft", "known_error": "In our tests on 54 crystals with direct gaps over 1.2 eV, it missed the refractive index measured below the gap by 3% on average, while Abbe numbers were about a quarter too high, and absorption near the edge was often only half the measured."}, "notes": ["Local fields would lower the index and the absorption most for light polarised perpendicular to its layers. In our tests on four layered semiconductors, that index less the one within the layers was 0.2 to 0.6 too high, so a large birefringence may be half the real one, and a small one many times too small or of the wrong sign. With an empty 5f shell, the real absorption can begin far under HSE06's gap. UO₃'s begins about 1 eV under it (Wei et al., Chem. Sci. 16, 6744, 2025), and uranyl salts absorb from 2.5 eV (Skrodzki et al., Sci. Rep. 8, 11629, 2018), though our HSE06 gives UO₂F₂ a gap of 5.0 eV. If p, d or f levels of uranium form a band edge, spin–orbit coupling mixes them, which can brighten a weak or forbidden transition, though not one that parity forbids, and can shrink the spread between polarisations. r²SCAN+rVV10 misplaces the f levels of uranium, so the transitions from or to them are unreliable.", "The onsets share the error of HSE06's gap.", "The remaining notes are on the crystal's structure and ground state.", "Where empty 5f levels set the gap, that in r²SCAN+rVV10 can be far narrower than a hybrid functional's, and we haven't tested it against measurement.", "With spin–orbit coupling a gap in r²SCAN+rVV10 is usually too narrow, so it needn't be nearer the real one than the gap without."], "caution": "Some of these results are doubtful; see the notes after them.", "structure": {"cell": {"a": 12.919, "b": 3.976, "c": 4.884, "beta": 102.12}, "sites": [["U", "2a", 0, 0, 0], ["As", "4i", 0.3019, 0, 0.2338], ["O", "4i", 0.0845, 0, 0.3422], ["O", "4i", 0.2047, 0, 0.8958], ["O", "4i", 0.4232, 0, 0.1242]], "relaxed_in": "r²SCAN+rVV10", "starting_structure": "a calculated one, made by putting other elements into a structure from the Materials Project or the Crystallography Open Database and relaxing it with the learned potential PET-OMat"}, "values": {"refractive_index_at_long_wavelengths": 2.12, "electronic_permittivity": 4.49, "refractive_index_at_589_nm": 2.18, "refractive_index_at_589_nm_by_polarisation": {"at 26° from c": 2.05, "at 39° from a": 2.22, "along b": 2.28}, "birefringence_at_long_wavelengths": 0.211, "birefringence_at_589_nm": 0.237, "abbe_number": 22, "onset_of_direct_absorption_at_1_per_μm_eV": 3.57, "onset_above_band_gap_eV": 0.5, "onset_of_direct_absorption_at_10_per_μm_eV": 3.77, "direct_absorption_at_589_nm_per_μm": 0, "efficiency_of_an_ideal_solar_cell_0.5_μm_thick_by_direct_absorption_percent": 1.0}, "ground_state": {"method": "r²SCAN+rVV10", "program": "dft", "energy_above_hull_meV_per_atom": 23, "magnetic_order": "none"}, "notes_on_the_results": {"notes": ["Every transition is moved up by 1.32 eV, which makes the least direct gap 3.10 eV, as in HSE06. The band gap in HSE06 is 3.08 eV, and without phonons nothing is absorbed between the two.", "The transition across r²SCAN+rVV10's least direct gap, at Γ, is forbidden or nearly so: its Kane energy 2|p|²/m is under 0.01 eV. No transition at that point up to 3.0 eV higher has a mean Kane energy of 1 eV.", "Direct absorption that is under 1 per μm, but can still matter in a thick piece, begins at the least direct gap of 3.10 eV.", "Some polarisation reaches 1 per μm at 3.53 eV, and at 3.80 eV all of them do, a spread of 0.27 eV. The first polarisation lies at 6° from a and the last at 37° from c, 72° apart.", "Up to 10 eV, the mean ε₂, smoothed by 0.1 eV, has peaks of 1.8 at 3.9 eV, 3.0 at 5.7 eV, 4.8 at 7.6 eV and 5.7 at 8.8 eV.", "Sunlight (AM1.5G) offers 1.5 mA/cm² above the band gap of 3.08 eV, of which a film 500 nm thick on a mirror, with no reflection at its front, absorbs 0.4. With only the radiative loss of a perfect absorber with that gap, a film's efficiency would be 1.0%.", "Spin–orbit coupling, which is left out, narrows the least direct gap by 0.13 eV, and may move the onsets by as much.", "A uranyl group also absorbs light from about 2.5 eV (Skrodzki et al., 2018, Sci. Rep. 8, 11629), by an excitation within the group, which a band gap leaves out."]}, "run_times": {"this_property": ["HSE06 single point with band energies (9 atoms, 100 k-points, bands at 4 k-points): 33 s on 16 vCPUs (AMD EPYC).", "r²SCAN+rVV10 single point with independent-particle optics (9 atoms, 144 k-points, 80 bands, k·p interpolation between the k-points): 36 s on 4 vCPUs (Intel Xeon).", "r²SCAN+rVV10 single point with independent-particle optics (9 atoms, 144 k-points, 1 k-point for the optics, 26 empty bands): 22 s on 4 vCPUs (Intel Xeon).", "Together these used 13 vCPU-minutes."]}}